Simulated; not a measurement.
{"material": "amorphous SiO₂/largely crystalline HfO₂ with an oxide layer of Be, at 3.6×10¹⁴ cations/cm²", "family": "thinner and thicker dipole layers between amorphous silica and largely crystalline hafnia", "design": {"dopant": "Be", "codopant": null, "share": 50, "cations": 4}, "added_cations_1e14_per_cm2": {"Be": 3.63}, "method": "Learned potentials made this structure. NEP89 quenched the two films, and PET-MAD relaxed them, and then, with every mass set to 25 u, melted the middle of the stack at 5000 K, held it at 3200 K for 4.5 ps, cooled it to 1400 K in 9 ps and then to 100 K, and relaxed it. r²SCAN at 500 eV (PAW, Γ point, dipole correction) then relaxed it for up to 12 steps, towards 0.12 eV/Å. Atoms tagged 0 stayed where the potentials put them, and those tagged 2 moved as one body. The undoped stacks' and crystalline oxides' values were calculated beforehand in the DFT code, with the same PAW files. A threshold shift is the vacuum step of a blank, which is the same stack with a layer of HfO₂, less this stack's. The blank's layer has as many cations as this one. What HSE06 adds to the blank is taken from a blank with eight. No cell was tested for whether bonds still join the silica to the hafnia.", "check_against_measurements": "At this dose the method failed its check. With La, Al and Y, mean shifts from the blank were 0.165 V off, where predicting no shift gives 0.166, though the three came out in the measured order. From the stack with no layer, which wasn't the check's zero, they were 0.05 V off. The measured values were interpolated or scaled from other doses, and the other elements and quantities are unchecked at this one. No measured shift was compared for Be.", "limits": "There is no silicon channel, gate metal or fixed charge, and the layer was put at the interface by hand. The potentials have no explicit long-range electrostatics. PET-MAD's energies favour large dipoles more than r²SCAN's do, so it probably exaggerates differences between layers. The slab's free faces can set its gap. The melt's height is fixed by an assumed volume for each oxide, which the added thickness mostly repeats.", "note": "This is one small glass. Its step scatters from glass to glass by 0.6 to 1.2 V, depending on the layer, so only the mean of many is a prediction. A state's shares are as the DFT code divides it among the atoms, and another division would give other shares.", "zero_of_the_shifts": "The blank only adds HfO₂ to HfO₂, which should shift nothing, yet its vacuum step lies 0.21 ± 0.05 V from that of the stack with no layer, for an unknown cause. So the zero of these shifts is unsure by about that much, and those from the blank were mostly more negative than the measured ones.", "threshold_shift_of_all_cells_V": {"mean": 0.007, "standard_error": 0.064, "cells": 128, "mean_from_the_stack_with_no_layer": 0.22}, "r2SCAN": {"vacuum_step_hafnia_less_silica_eV": -2.028, "slab_gap_eV": 4.06, "highest_filled_state_shares": {"O": 0.94, "Si": 0.02, "Hf": 0.03, "Be": 0.0}, "lowest_empty_state_shares": {"O": 0.38, "Si": 0.0, "Hf": 0.62, "Be": 0.0}, "threshold_shift_V": 0.685, "largest_force_left_eV_per_angstrom": 0.035, "dopants": {"Be": {"effective_coordination_number": 3.64, "oxygen_bond_angstrom": 1.623, "share_of_its_oxygens_on_Si": 0.53, "share_of_its_oxygens_on_Hf": 0.8}}, "Si_O_Si_bridges": 41, "oxygens_on_one_Si": 14, "O_O_bonds": 0}, "structure_from_the_learned_potentials": {"cell_angstrom": [10.5, 10.5, 27.0], "elements": "O O O O O Si Si O Si Si Si O Si Si O O O Si O Si Si O O Si Si Si O O O O O Si O O O O O O O O Si O O O Si O O O O O O O O Si O O O Si Si O Si Si Si O Si O Si O O O O O Hf O O O Hf O Hf O O O O O O O Hf O O O Hf Hf O O O O Hf O O O O O O Hf Hf O Hf O Hf O O Hf O O Hf Hf O O Hf O Hf O Hf O Hf O Hf O O Hf O Hf O O Hf O O O O O O O Hf Hf Be O Be Be O O Be O", "tags": "10101100000011110010110100110001001100111010000101011100101101001011011021122222121211221221222121211111111222211122211221121112221212122121121111111111", "positions_angstrom": [[10.166, 7.193, 10.88], [6.463, 9.793, 5.329], [10.31, 6.299, 15.298], [7.145, 3.904, 5.71], [7.75, 4.158, 15.543], [9.262, 0.726, 9.052], [5.062, 9.721, 6.167], [4.737, 3.018, 6.253], [2.286, 0.317, 6.246], [1.471, 7.931, 7.515], [6.609, 5.971, 8.602], [3.157, 4.156, 7.983], [4.746, 4.007, 12.439], [10.102, 5.69, 11.543], [1.234, 8.185, 9.094], [10.441, 8.766, 14.129], [5.326, 6.929, 8.228], [5.747, 4.28, 6.444], [3.903, 5.452, 12.462], [3.699, 2.698, 7.443], [0.178, 8.617, 10.219], [5.019, 3.555, 10.898], [3.79, 0.089, 5.61], [5.064, 1.178, 15.383], [8.681, 3.822, 6.278], [6.807, 9.943, 8.596], [9.637, 9.757, 9.679], [5.238, 7.678, 11.758], [4.597, 8.189, 6.057], [6.177, 4.528, 7.995], [0.676, 4.201, 8.622], [4.095, 2.374, 10.197], [8.748, 3.639, 7.897], [8.982, 10.395, 5.39], [1.055, 5.291, 12.326], [6.865, 6.339, 10.184], [1.889, 9.407, 6.958], [8.011, 6.479, 7.881], [9.742, 2.102, 9.793], [7.622, 0.784, 9.027], [2.172, 4.306, 9.271], [4.516, 2.015, 8.662], [1.479, 2.208, 17.55], [9.978, 0.842, 7.606], [9.97, 1.032, 5.99], [5.452, 10.163, 7.706], [8.366, 7.775, 5.567], [2.56, 2.956, 10.156], [2.732, 6.909, 7.263], [0.889, 9.452, 11.398], [0.962, 0.732, 5.382], [2.638, 7.505, 12.41], [4.197, 1.094, 11.206], [4.189, 7.092, 12.812], [9.45, 2.54, 5.631], [2.49, 1.681, 7.12], [6.98, 6.467, 14.474], [7.912, 9.303, 5.908], [6.703, 7.774, 11.025], [6.632, 8.996, 9.922], [9.066, 6.73, 6.622], [6.592, 4.866, 14.659], [4.341, 6.862, 6.918], [4.889, 5.607, 6.013], [3.906, 1.238, 12.816], [9.337, 5.275, 5.94], [9.768, 3.629, 9.191], [7.791, 7.992, 12.225], [0.046, 7.358, 6.952], [2.385, 5.613, 10.145], [9.508, 4.619, 10.48], [7.828, 9.237, 7.542], [9.521, 9.402, 20.131], [3.948, 5.634, 17.946], [5.255, 5.25, 15.539], [0.134, 0.652, 19.852], [6.853, 7.651, 21.222], [5.701, 2.401, 21.661], [4.262, 2.4, 20.142], [2.893, 9.393, 21.604], [9.4, 9.45, 18.05], [0.449, 5.902, 21.667], [10.473, 4.207, 16.782], [5.702, 5.905, 21.661], [6.143, 4.229, 13.226], [9.249, 2.287, 17.961], [6.854, 4.152, 21.227], [2.892, 5.896, 21.615], [5.521, 7.771, 16.66], [0.135, 4.15, 19.855], [9.518, 2.402, 20.134], [10.163, 9.34, 16.237], [2.856, 0.65, 19.656], [5.382, 4.15, 19.846], [2.893, 2.392, 21.62], [6.831, 2.666, 17.755], [9.52, 5.902, 20.13], [10.454, 2.956, 14.422], [0.45, 2.399, 21.671], [2.638, 0.313, 13.198], [3.926, 2.808, 17.969], [8.945, 0.572, 16.023], [9.262, 6.096, 17.921], [2.466, 0.378, 17.373], [2.172, 4.159, 17.528], [4.389, 7.463, 14.331], [1.625, 9.16, 13.093], [5.383, 7.648, 19.836], [4.264, 5.898, 20.141], [2.859, 7.638, 19.656], [8.14, 2.405, 21.599], [7.484, 7.503, 17.599], [8.46, 8.129, 15.896], [2.298, 4.423, 15.548], [1.602, 7.647, 21.241], [1.6, 4.147, 21.247], [8.109, 4.152, 19.642], [1.617, 8.871, 17.07], [3.035, 7.484, 17.602], [8.109, 0.656, 19.642], [6.85, 0.652, 21.225], [6.791, 5.526, 17.726], [10.402, 2.083, 16.193], [8.14, 9.402, 21.592], [5.358, 3.969, 17.2], [3.589, 0.735, 15.888], [7.648, 0.71, 17.593], [2.857, 4.139, 19.663], [0.45, 9.399, 21.668], [4.266, 9.398, 20.133], [9.256, 5.698, 12.929], [1.602, 0.648, 21.243], [6.023, 0.216, 16.296], [0.137, 7.652, 19.847], [8.382, 4.196, 17.498], [5.702, 9.402, 21.655], [8.141, 5.905, 21.594], [0.963, 0.4, 15.902], [8.111, 7.649, 19.64], [4.013, 9.4, 17.972], [6.782, 9.369, 18.102], [5.38, 0.652, 19.84], [0.705, 4.732, 14.408], [8.729, 7.355, 13.939], [0.011, 5.908, 16.881], [5.135, 0.797, 13.785], [2.379, 5.859, 11.637], [5.436, 6.899, 15.343], [3.742, 2.871, 13.046], [1.471, 6.17, 17.549], [5.504, 9.334, 17.149], [5.329, 2.732, 15.581]]}, "structure_after_r2SCAN": {"cell_angstrom": [10.5, 10.5, 27.0], "elements": "O O O O O Si Si O Si Si Si O Si Si O O O Si O Si Si O O Si Si Si O O O O O Si O O O O O O O O Si O O O Si O O O O O O O O Si O O O Si Si O Si Si Si O Si O Si O O O O O Hf O O O Hf O Hf O O O O O O O Hf O O O Hf Hf O O O O Hf O O O O O O Hf Hf O Hf O Hf O O Hf O O Hf Hf O O Hf O Hf O Hf O Hf O Hf O O Hf O Hf O O Hf O O O O O O O Hf Hf Be O Be Be O O Be O", "tags": "10101100000011110010110100110001001100111010000101011100101101001011011021122222121211221221222121211111111222211122211221121112221212122121121111111111", "positions_angstrom": [[10.043, 7.24, 10.804], [6.463, 9.793, 5.329], [10.092, 6.4, 15.148], [7.145, 3.904, 5.71], [7.567, 4.249, 15.35], [9.235, 0.752, 9.038], [5.062, 9.721, 6.167], [4.737, 3.018, 6.253], [2.286, 0.317, 6.246], [1.471, 7.931, 7.515], [6.609, 5.971, 8.602], [3.157, 4.156, 7.983], [4.589, 4.044, 12.34], [9.959, 5.739, 11.45], [1.213, 8.195, 9.088], [10.271, 8.818, 13.976], [5.326, 6.929, 8.228], [5.747, 4.28, 6.444], [3.746, 5.484, 12.399], [3.699, 2.698, 7.443], [0.112, 8.644, 10.158], [4.915, 3.591, 10.819], [3.79, 0.089, 5.61], [4.863, 1.263, 15.222], [8.681, 3.822, 6.278], [6.807, 9.943, 8.596], [9.566, 9.765, 9.634], [5.127, 7.675, 11.684], [4.597, 8.189, 6.057], [6.177, 4.528, 7.995], [0.676, 4.201, 8.622], [4.029, 2.375, 10.156], [8.748, 3.639, 7.897], [8.982, 10.395, 5.39], [0.911, 5.341, 12.212], [6.838, 6.345, 10.182], [1.889, 9.407, 6.958], [8.011, 6.479, 7.881], [9.74, 2.111, 9.792], [7.598, 0.805, 9.008], [2.162, 4.306, 9.25], [4.516, 2.015, 8.662], [1.22, 2.292, 17.335], [9.978, 0.842, 7.606], [9.97, 1.032, 5.99], [5.452, 10.163, 7.706], [8.366, 7.775, 5.567], [2.491, 2.937, 10.118], [2.732, 6.909, 7.263], [0.816, 9.502, 11.326], [0.962, 0.732, 5.382], [2.482, 7.535, 12.241], [4.122, 1.077, 11.124], [4.019, 7.128, 12.688], [9.45, 2.54, 5.631], [2.49, 1.681, 7.12], [6.768, 6.567, 14.322], [7.912, 9.303, 5.908], [6.602, 7.787, 10.973], [6.561, 9.01, 9.897], [9.066, 6.73, 6.622], [6.401, 4.966, 14.491], [4.341, 6.862, 6.918], [4.889, 5.607, 6.013], [3.768, 1.258, 12.701], [9.337, 5.275, 5.94], [9.763, 3.628, 9.172], [7.683, 8.063, 12.147], [0.046, 7.358, 6.952], [2.372, 5.63, 10.084], [9.407, 4.65, 10.4], [7.828, 9.237, 7.542], [9.243, 9.492, 19.91], [3.694, 5.725, 17.735], [5.044, 5.332, 15.344], [-0.144, 0.742, 19.63], [6.575, 7.742, 21.001], [5.424, 2.492, 21.44], [3.984, 2.49, 19.92], [2.615, 9.484, 21.382], [9.158, 9.588, 17.838], [0.171, 5.993, 21.446], [10.242, 4.297, 16.566], [5.424, 5.996, 21.44], [6.0, 4.288, 13.079], [9.007, 2.371, 17.743], [6.576, 4.243, 21.006], [2.614, 5.987, 21.394], [5.292, 7.853, 16.48], [-0.143, 4.24, 19.633], [9.241, 2.492, 19.913], [9.939, 9.441, 16.032], [2.578, 0.741, 19.435], [5.104, 4.24, 19.624], [2.615, 2.483, 21.399], [6.594, 2.754, 17.547], [9.242, 5.992, 19.909], [10.25, 3.019, 14.208], [0.172, 2.49, 21.45], [2.5, 0.342, 13.088], [3.668, 2.878, 17.762], [8.707, 0.66, 15.796], [9.017, 6.183, 17.714], [2.231, 0.488, 17.157], [1.905, 4.24, 17.322], [4.124, 7.557, 14.21], [1.507, 9.184, 13.018], [5.105, 7.738, 19.615], [3.987, 5.988, 19.92], [2.581, 7.728, 19.434], [7.863, 2.496, 21.378], [7.225, 7.582, 17.391], [8.234, 8.237, 15.726], [2.087, 4.511, 15.359], [1.324, 7.738, 21.019], [1.322, 4.237, 21.026], [7.832, 4.242, 19.421], [1.385, 8.96, 16.844], [2.781, 7.566, 17.382], [7.831, 0.746, 19.421], [6.572, 0.743, 21.003], [6.549, 5.597, 17.517], [10.156, 2.151, 15.964], [7.863, 9.493, 21.371], [5.108, 4.047, 17.01], [3.366, 0.863, 15.694], [7.42, 0.779, 17.381], [2.579, 4.23, 19.442], [0.173, 9.49, 21.447], [3.988, 9.489, 19.912], [9.104, 5.731, 12.829], [1.324, 0.738, 21.021], [5.787, 0.295, 16.146], [-0.14, 7.743, 19.625], [8.145, 4.275, 17.292], [5.424, 9.492, 21.433], [7.864, 5.996, 21.373], [0.743, 0.49, 15.676], [7.834, 7.74, 19.418], [3.769, 9.49, 17.754], [6.541, 9.442, 17.922], [5.102, 0.742, 19.618], [0.464, 4.801, 14.259], [8.577, 7.414, 13.83], [-0.229, 5.999, 16.701], [5.002, 0.821, 13.656], [2.24, 5.907, 11.55], [5.208, 6.976, 15.176], [3.591, 2.89, 12.927], [1.219, 6.261, 17.354], [5.267, 9.415, 16.977], [5.131, 2.817, 15.396]]}, "run_times": ["melt and quench of 2 cells with the learned potential PET-MAD, 64 runs (152 atoms): 2,042 to 4,110 s each on 4 vCPUs (AMD EPYC, Intel Xeon).", "r²SCAN relaxation, 128 runs (152 atoms): 95 to 919 s each on 16 vCPUs (AMD EPYC, Intel Xeon).", "HSE06 single point, 4 runs (152 atoms): 384 to 696 s each on 16 vCPUs (AMD EPYC, Intel Xeon)."]}